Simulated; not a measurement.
{"formula": "Na4SiO4", "space_group": "P-1", "property": "refractive index and optical absorption", "method": {"name": "r²SCAN by independent particles, moved to HSE06's gap, without excitons, local fields, phonons or spin–orbit coupling", "program": "dft", "known_error": "In our tests on 54 crystals with direct gaps over 1.2 eV, it missed the refractive index measured below the gap by 3% on average, while Abbe numbers were about a quarter too high, and absorption near the edge was often only half the measured."}, "notes": ["The remaining notes are on the crystal's structure and ground state.", "The gap in r²SCAN is typically 20 to 30% too narrow, by our tests."], "structure": {"cell": {"a": 5.554, "b": 5.561, "c": 8.387, "alpha": 71.81, "beta": 80.85, "gamma": 67.52}, "sites": [["Na", "2i", 0.2315, 0.4825, 0.0622], ["Na", "2i", 0.2362, 0.597, 0.67], ["Na", "2i", 0.2566, 0.2357, 0.4814], ["Na", "2i", 0.2665, 0.0457, 0.8901], ["Si", "2i", 0.2242, 0.843, 0.252], ["O", "2i", 0.0419, 0.15, 0.1479], ["O", "2i", 0.0414, 0.6534, 0.3061], ["O", "2i", 0.3537, 0.8466, 0.4129], ["O", "2i", 0.4638, 0.7089, 0.1255]], "relaxed_in": "r²SCAN", "starting_structure": "a calculated one from the Materials Project"}, "values": {"refractive_index_at_long_wavelengths": 1.53, "electronic_permittivity": 2.34, "refractive_index_at_589_nm": 1.55, "birefringence_at_long_wavelengths": 0.006, "birefringence_at_589_nm": 0.007, "abbe_number": 50, "onset_of_direct_absorption_at_1_per_μm_eV": 5.82, "onset_above_band_gap_eV": 0.78, "onset_of_direct_absorption_at_10_per_μm_eV": 6.23, "direct_absorption_at_589_nm_per_μm": 0, "efficiency_of_an_ideal_solar_cell_0.5_μm_thick_by_direct_absorption_percent": 0.0}, "measured": ["Measured: refractive index 1.53 (at 589 nm).", "Measured: refractive index 1.536 (at 589 nm)."], "ground_state": {"method": "r²SCAN", "program": "dft", "energy_above_hull_meV_per_atom": 0, "magnetic_order": "none"}, "notes_on_the_results": {"notes": ["Every transition is moved up by 1.07 eV, which makes the least direct gap 5.13 eV, as in HSE06. The band gap in HSE06 is 5.04 eV, and without phonons nothing is absorbed between the two.", "The transition across r²SCAN's least direct gap, at Γ, is weak: its Kane energy 2|p|²/m is 0.01 eV, as a mean over polarisations. That is summed over the 2 transitions within about 0.03 eV of the lowest. The first transition at that point whose mean Kane energy is 1 eV or more lies 0.71 eV higher.", "Direct absorption that is under 1 per μm, but can still matter in a thick piece, begins at the least direct gap of 5.13 eV.", "Some polarisation reaches 1 per μm at 5.72 eV, and at 5.93 eV all of them do, a spread of 0.21 eV. The first polarisation lies at 35° from b and the last at 38° from a, 88° apart.", "Up to 12 eV, the mean ε₂, smoothed, has a peak of 2.0 at 10.2 eV.", "The onsets share the error of HSE06's gap. In our tests on crystals other than halides to which it gave 4 to 6 eV, HSE06 missed 14 measured band gaps by 0.4 eV on average, nearly always too narrow, and 28 edges of absorption by as much, either way."]}, "run_times": {"this_property": ["HSE06 single point with band energies (18 atoms, 24 k-points, bands at 6 k-points): 19 s on 16 vCPUs (Intel Xeon).", "r²SCAN single point with independent-particle optics (18 atoms, 75 k-points, 51 empty bands): 4.7 min on 4 vCPUs (AMD EPYC).", "r²SCAN single point with independent-particle optics (18 atoms, 75 k-points, 1 k-point for the optics, 31 empty bands): 9 s on 16 vCPUs (AMD EPYC).", "Together these used 26 vCPU-minutes."]}}